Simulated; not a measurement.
{"formula": "GeSi2As3", "space_group": "C2/m", "property": "point defect", "of": {"defect": "Te on As's site", "site": ["As", "4i", 0.0388, 0, 0.3325]}, "method": {"name": "HSE06 supercell at one k-point, with the atoms held where r²SCAN+rVV10 left them after a search in PBEsol, and corrected for its size", "program": "VASP 6.6.1, with our DFT code for the band gap and the permittivities, and pydefect 0.10.1 for the correction"}, "notes": ["Only the nearest neighbours are listed, so longer bonds may be left out.", "A shallow level's depth isn't the hybrid's own, since the model takes its mass and permittivity from the study in r²SCAN."], "caution": "Some of these results are doubtful; see the notes after them.", "values": {"host_band_gap_eV": 1.25, "stable_charges": [1, 0], "transition_levels": [{"charges": "+1/0", "above_valence_band_eV": 1.21, "below_conduction_band_eV": 0.04, "kind": "shallow donor"}]}, "structure": {"cell": {"a": 16.132, "b": 3.707, "c": 9.63, "beta": 105.05}, "sites": [["Ge", "4i", 0.0682, 0, 0.0923], ["Si", "4i", 0.262, 0, 0.7066], ["Si", "4i", 0.3683, 0, 0.582], ["As", "4i", 0.0388, 0, 0.3325], ["As", "4i", 0.3344, 0, 0.3269], ["As", "4i", 0.3426, 0, 0.9507]], "relaxed_in": "r²SCAN+rVV10", "starting_structure": "a calculated one from the Open Quantum Materials Database"}, "ground_state": {"method": "r²SCAN+rVV10", "program": "our DFT code", "energy_above_hull_meV_per_atom": 0, "magnetic_order": "none"}, "notes_on_the_results": {"notes": ["Charges from +1 to −1 were calculated, in a supercell of 48 atoms whose images lie 9.8 Å apart. There, at one mean-value k-point, away from Γ, VASP relaxed eleven defect structures with PBEsol, and then, with r²SCAN+rVV10, the best at each charge that the defect held. A relaxation stops, often at its first step in the second functional, once it is predicted to gain under 4 meV more in the first or 8 meV in the second, and that gain is counted. One that runs out of steps may have up to 50 meV left. The size correction (after Kumagai and Oba) uses a static permittivity of 8.8 to 12.5 by axis. Of three sites it is on the one that is lowest at a charge of +1, by 0.08 and 0.15 eV in PBEsol. Its other charges were started only there, and on another site its levels may differ.", "VASP then ran HSE06 on three of the defect's structures and on the perfect cell, with the atoms held. Those are the states that were stable in r²SCAN or might become so, and the hybrid hasn't tested any other charge. The valence-band top is the perfect cell's highest level, moved by r²SCAN's step from its k-point to the true top, and the gap of 1.3 eV is HSE06's by our DFT code.", "As the Fermi level rises through the gap, the defect's charge goes from +1 to 0. (+1/0) is shallow: no deeper state of its electron was found, and a hydrogen-like model with a calculated band mass of 0.39 free-electron masses binds it by roughly 0.044 eV. No negative state was found to be stable in the gap (though the crossing (+1/−1) lies only 0.07 eV inside the conduction band).", "Counting from the valence-band top, the study from r²SCAN+rVV10's energies, in the same gap, has (+1/−1) at 1.18 eV.", "At a charge of +1, it has 2 Si at 2.60 Å and 1 Ge at 2.72 Å, where As had 2 Si at 2.39 Å and 1 Ge at 2.48 Å.", "The remaining notes are on the crystal's structure and ground state.", "At its size, the gap in r²SCAN+rVV10 is typically 20 to 40% too narrow, by our tests, and can be under half the real one."], "on_the_method": {"known_error": "Twenty donors' levels were 0.13 eV from measured ones on average, but the eight deeper than 0.1 eV were 0.3 off and the worst 1.2."}}, "run_times": {"this_property": ["Our DFT code, r²SCAN single point, 2 runs (12 atoms): 7 s (36 k-points) and 13 s (144 k-points) on 4 vCPUs (AMD EPYC).", "Our DFT code, r²SCAN single point with band energies (12 atoms, 36 k-points, bands at 90 k-points): 5 s on 16 vCPUs (AMD EPYC).", "Our DFT code, r²SCAN single point with band energies, 2 runs (12 atoms, 36 k-points): 13 s (bands at 32 k-points) and 16 s (bands at 45 k-points) on 4 vCPUs (AMD EPYC).", "Our DFT code, HSE06 single point with band energies (12 atoms, 60 k-points, bands at 4 k-points): 2.5 min on 16 vCPUs (AMD EPYC).", "Our DFT code, r²SCAN single point with band energies (12 atoms, 81 k-points, bands at 4 k-points): 12 s on 4 vCPUs (AMD EPYC).", "Our DFT code, r²SCAN DFPT Γ-point phonons, permittivity and Born charges with their ground state (12 atoms, 96 k-points, further k-points of its own for the field's response): 1.9 min on 16 vCPUs (AMD EPYC).", "pydefect, finite-size charge corrections, 12 runs: 2 to 4 s each on 4 vCPUs (Intel Xeon), summing to 29 s.", "Its runs, timed or not, include those on the perfect crystal, and the semilocal search for the defect's structures."]}}